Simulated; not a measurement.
{"formula": "SnWO4", "space_group": "P2_13", "property": "spin–orbit splittings at the band edges", "method": {"name": "r²SCAN with spin–orbit coupling", "program": "dft", "known_error": "In our tests on 11 semiconductors with no atom heavier than tellurium, r²SCAN's split-off energies were typically 5% under the measured ones (in Carrier and Wei, arXiv:cond-mat/0403409), while its gaps are usually too narrow, and its spin splittings have had only one test against measurement (Sakano et al., arXiv:1205.3005)."}, "notes": ["The bands, and so the gap, were made self-consistent with spin–orbit coupling, with no atom moved.", "Coordinates of k are in the reciprocal axes of the conventional cell.", "The remaining notes are on the crystal's structure and ground state.", "A real form can lie above another if it is made at high pressure or temperature. DFT can also misrank two forms, as r²SCAN puts rutile above anatase, and hcp Co above bcc.", "In a wide-gap oxide of Ti, V, Nb, Ta, Mo or W, the gap in r²SCAN is typically 0 to 15% below the measured edge of absorption, by our tests.", "With spin–orbit coupling a gap in r²SCAN is usually too narrow, so it needn't be nearer the real one than the gap without."], "values": {"r²SCAN_gap_without_the_coupling_eV": 3.97, "r²SCAN_gap_with_the_coupling_eV": 3.8, "valence_top_at": "near k = (0.33, 0, 0)", "conduction_bottom_at": "near k = (0.33, 0, 0)", "valence_spin_splitting_meV": 42, "valence_spin_splitting_coefficient_α_eV_Å": 0.23, "conduction_spin_splitting_meV": 93, "conduction_spin_splitting_coefficient_α_eV_Å": 0.35}, "measured": ["Measured: band gap 2.7 eV (β (cubic), direct, approximate).", "Measured: band gap 2.6 eV (β, cubic)."], "structure": {"cell": {"a": 7.361}, "sites": [["Sn", "4a", 0.3374, 0.3374, 0.3374], ["W", "4a", 0.6637, 0.6637, 0.6637], ["O", "4a", 0.8017, 0.8017, 0.8017], ["O", "12b", 0.0495, 0.3648, 0.2754]], "relaxed_in": "r²SCAN", "starting_structure": "a calculated one from the Open Quantum Materials Database"}, "ground_state": {"method": "r²SCAN", "program": "dft", "energy_above_hull_meV_per_atom": 28, "magnetic_order": "none"}, "notes_on_the_results": {"notes": ["Without the coupling, neither edge is a threefold level that lies clear of the other bands, so no split-off energy is given.", "Spins at the valence edge: the band's two branches lie 42 meV apart. The edge lies 0.142 Å⁻¹ from X, where time reversal makes them meet, and 19 meV higher than the band there. Near X they part by 2αk, with a linear coefficient α of 0.23 eV Å along [1 0 0] and next to nothing across it. The spins keep mostly to one axis, along [1 0 0]. Their component along it makes up 100% of their squared length, with each direction of k weighted by its splitting squared. The points that are equivalent to it, or nearly, have other axes, and over them all the share is 33%. Rashba's pattern makes up 0% of the spins' squared length, with the same weights.", "Spins at the conduction edge: the band's two branches lie 93 meV apart. The edge lies 0.142 Å⁻¹ from X, where time reversal makes them meet, and 28 meV lower than the band there. Near X they part by 2αk, with a linear coefficient α of 0.35 eV Å along [1 0 0] and next to nothing across it. The spins keep mostly to one axis, along [1 0 0]. Their component along it makes up 100% of their squared length, with each direction of k weighted by its splitting squared. The points that are equivalent to it, or nearly, have other axes, and over them all the share is 33%. Rashba's pattern makes up 0% of the spins' squared length, with the same weights.", "The remaining notes are on the crystal's structure and ground state.", "Another structure of this formula, a measured one (COD 9007595) in space group Pnna, lies 26 meV per atom below the crystal."]}, "run_times": {"this_property": ["r²SCAN+SOC single point with band energies (24 atoms, 3×3×3 k-mesh, with a search for the band edges over many further k-points): 54 s on 16 vCPUs (Intel Xeon)."]}}